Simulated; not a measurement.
{"formula": "Rb2TlCdBr6", "space_group": "P2_1/c", "property": "orbital make-up of the electronic states", "method": {"name": "r²SCAN+rVV10, with Löwdin's projections of the states", "program": "our DFT code", "known_error": "In our tests on 61 crystals, our DFT code and VASP agreed within 0.05 eV on a centre and 1 point on a share nine times in ten, but another choice of orbitals often changes a share by 10 to 60% of itself, and typically moves a centre by 0.1 eV, or by 0.3 for an early metal's d and 0.7 for a metal's p."}, "notes": ["Our DFT code projects the states on free atoms' orbitals, made orthogonal by Löwdin's method, and our own script averages over energy, so counts and shares are approximate.", "A shell's centre is the mean energy of the middle 80% of its filled states, over all its element's atoms, and its marks are the means around their 10% and 90% points. Its count includes its share of the bonds, so a formally empty shell has one too.", "In our tests against measurement (in arXiv:1505.05245 and arXiv:2007.11150), r²SCAN put the d states of Zn and Cd 1.6 to 3.2 eV too high.", "Energies are from the Fermi level, and states are counted down to −17 eV. A shell may have gaps between its marks, so its centre is a mean and needn't be a level. Weight in a distant band can pull a mark far out, and the centre too.", "Densities of states are of both spins, and are converged to about 5%, except beside narrow peaks and in dips. Those at the Fermi level are averaged over about 0.1 eV, so beside a steep edge they take in its tail.", "The empty d shell of Rb isn't projected on, though those of Ca, Sr and Ba are. So the other atoms' figures take in part of that weight, and can read up to about a fifth higher than they would beside one of those three.", "The rest of the states lies in shells that aren't named, such as most elements' outer s, or in no orbital, as between the atoms. Most metals' empty p shells aren't projected on, so their neighbours' counts and shares take in part of that weight.", "These states are calculated without spin–orbit coupling, which would split Br 4p, Rb 4p and Tl 6p."], "caution": "The crystal's structure or ground state is in some doubt; see the notes after the results.", "structure": {"cell": {"a": 7.622, "b": 7.979, "c": 13.458, "beta": 124.42}, "sites": [["Rb", "4e", 0.2744, 0.0715, 0.7511], ["Tl", "2a", 0, 0, 0], ["Cd", "2d", 0.5, 0, 0.5], ["Br", "4e", 0.1846, 0.0036, 0.2578], ["Br", "4e", 0.2411, 0.6908, 0.0369], ["Br", "4e", 0.3484, 0.2082, 0.0373]], "relaxed_in": "r²SCAN+rVV10", "starting_structure": "a calculated one from the Alexandria database"}, "values": {"filled_shells": {"Rb 4p": {"electrons_per_atom": 6.0, "centre_eV": -10.28, "lower_mark_eV": -10.3, "upper_mark_eV": -10.2}, "Tl 6s": {"electrons_per_atom": 1.6, "centre_eV": -4.88, "lower_mark_eV": -7.6, "upper_mark_eV": -0.2}, "Tl 6p": {"electrons_per_atom": 1.2, "centre_eV": null, "lower_mark_eV": null, "upper_mark_eV": -2.3}, "Cd 4d": {"electrons_per_atom": 10.0, "centre_eV": -8.29, "lower_mark_eV": -8.4, "upper_mark_eV": -8.2}, "Br 4p": {"electrons_per_atom": 5.6, "centre_eV": -2.31, "lower_mark_eV": -4.1, "upper_mark_eV": -1.6}}, "states_at_the_fermi_level_per_eV_per_atom": 0.26, "mean_states_per_eV_per_atom_in_ranges_from_the_fermi_level": {"−1.5 to 0 eV": 0.13, "−0.3 to 0 eV": 0.22, "0 to 0.3 eV": 0.3, "0 to 1.5 eV": 0.067}, "shares_at_the_fermi_level_percent": {"Br 4p": 58, "Tl 6s": 35, "Cd 4d": 1, "Tl 6p": 1, "the rest": 5}, "states_at_the_fermi_level_per_eV_per_atom_of_its_element": {"Tl 6s": 0.93, "Tl 6p": 0.013, "Cd 4d": 0.02, "Br 4p": 0.25}}, "ground_state": {"method": "r²SCAN+rVV10", "program": "our DFT code", "energy_above_hull_meV_per_atom": 49, "magnetic_order": "none"}, "notes_on_the_results": {"notes": ["Part of Tl 6p lies far down, among the s bands, which pull its lower mark down to −14.7 eV, and can pull its centre too, which comes out at −6.39 eV, so neither is given as a value.", "Within 1.5 eV of the Fermi level the density of states, per eV and atom and averaged over about 0.1 eV, is highest (1.82) at the lower end of that range. Within 1.5 eV of the Fermi level it is lowest (0.000) at the upper end of that range.", "The remaining notes are on the crystal's structure and ground state.", "In our runs, under 1% of the halogen-rich crystals that began from a measured structure were metals without moments. So the real crystal may distort, split its valences or take moments, and have a gap, though HSE06 seldom opened one in such a metal's own structure."]}, "run_times": {"this_property": ["Our DFT code, r²SCAN+rVV10 single point with density of states (20 atoms, 100 k-points, 486-point k-mesh for the density of states): 2.5 min on 16 vCPUs (Intel Xeon)."]}}